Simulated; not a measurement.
{"material": "amorphous Ho₀.₇Ta₀.₃O₁.₈ on 4H-SiC", "family": "amorphous insulators on GaN and silicon carbide", "design": {"channel": "4H-SiC", "host": "Ho", "guest": "Ta", "share": 0.3, "nitrogen": 0}, "what": "one periodic stack of amorphous Ho₀.₇Ta₀.₃O₁.₈ and 4H-SiC(0001), with two interfaces", "formula": "Ho21Ta9C120H24O66Si120", "method": "Quenched from the melt with the learned potential PET-MAD, and partly relaxed in r²SCAN (our DFT code) with the channel's inner planes held. The barriers use this stack's line-up, HSE06 edges for the channel, and dielectric-dependent PBE0 edges for the vibrating glass. The channel is two mirrored halves, whose backs are capped with hydrogen and face each other across a gap.", "check_against_measurements": {"summary": "Barriers for holes were compared with 18 photoemission values from three groups, mostly of simple oxides on GaN. A change of insulator within one group's values was 0.63 eV off, against 1.03 eV for predicting no change, but among the metal oxides alone it was hardly better than predicting no change. Barriers for electrons failed the same check (1.6 eV off, no better than no change), and oxynitrides, the interface's own dipole and the other properties are unchecked.", "properties": {"barrier for holes": {"bar": "missed, with an error in a change of 0.63 eV, where 0.5 was allowed and predicting no change gives 1.03", "least_change_taken_as_resolved": "0.65 eV"}}, "failed": {"barrier for electrons": "an error in a change of 1.63 eV, against a bar of 0.50 and 1.60 for predicting no change"}}, "known_limit": "Against 12 measured cases on GaN and SiC, ten of this method's conduction edges were within about 0.8 eV, as often high as low. MgO's was about 3 eV too low, and that of an oxide of Al and Ti 1.5 eV too high. So a change in the barrier for electrons between insulators was no better than predicting none. Where our DFT code holds a lanthanide's 4f shell in the core, it uses pslibrary's PAW files with an added f projector. That projector was set by agreement with VASP, so a repeat in VASP isn't wholly independent.", "caveats": ["The learned potential treated Ho as Y. DFT has Ho with its 4f shell in the core, so the edges leave out any 4f levels.", "By our own rule, a cell is partly crystallised if its cations' strongest Bragg peak is over half a perfect crystal's. Glassy ones have 0.15 to 0.4 of it, and some lie between.", "The hybrid's gaps of these glasses can miss those of real films by about 2 eV either way. Silica's is 9.9 eV against a measured 8.9 (Afanas'ev and Stesmans, 2000), and MgO's barriers on GaN are 2.3 eV for holes and 0.1 for electrons, against a measured 1.2 and 2.8 (Supardan and colleagues, 2019)."], "quench_ps": 13.8, "partly_crystallised": false, "strongest_bragg_peak_of_the_cations": 0.236, "barriers_ev": {"electrons": 0.628, "holes": 2.28}, "r2scan_gap_at_one_k_point_ev": 1.804, "largest_force_left_ev_angstrom": 0.056, "structure_from_learned_potential": {"lattice_angstrom": [[9.228, 5.328, 0.0], [-9.228, 5.328, 0.0], [0.0, 0.0, 44.085]], "sites_fractional": [["Si", 0.9992, 0.5011, 0.6213], ["Si", 0.1634, 0.8323, 0.6221], ["Si", 0.0015, 0.0044, 0.6217], ["Si", 0.1682, 0.3346, 0.6211], ["Si", 0.3336, 0.6678, 0.6221], ["Si", 0.3288, 0.1673, 0.623], ["Si", 0.4999, 0.5006, 0.6242], ["Si", 0.6701, 0.8332, 0.6221], ["Si", 0.4934, 0.0007, 0.6224], ["Si", 0.6669, 0.337, 0.6239], ["Si", 0.8354, 0.6667, 0.6218], ["Si", 0.8321, 0.167, 0.6134], ["C", 0.1665, 0.6663, 0.6074], ["C", 0.3304, 0.0012, 0.6074], ["C", 0.1659, 0.1686, 0.6069], ["C", 0.3344, 0.5017, 0.6078], ["C", 0.5019, 0.836, 0.6088], ["C", 0.4991, 0.3333, 0.609], ["C", 0.6671, 0.6664, 0.6082], ["C", 0.833, 0.0003, 0.6068], ["C", 0.6641, 0.1676, 0.6085], ["C", 0.8329, 0.4997, 0.6074], ["C", 0.9985, 0.8357, 0.6074], ["C", 0.0, 0.3343, 0.607], ["Si", 0.1667, 0.6669, 0.5647], ["Si", 0.3324, 0.0001, 0.5649], ["Si", 0.1672, 0.1668, 0.5645], ["Si", 0.3342, 0.5004, 0.5649], ["Si", 0.4998, 0.8333, 0.5651], ["Si", 0.4998, 0.3337, 0.5656], ["Si", 0.6662, 0.666, 0.5651], ["Si", 0.8332, 0.9992, 0.5635], ["Si", 0.6652, 0.1669, 0.5642], ["Si", 0.833, 0.5004, 0.5647], ["Si", 1.0, 0.8337, 0.5648], ["Si", 0.0007, 0.3341, 0.5635], ["C", 0.1667, 0.5, 0.5504], ["C", 0.3333, 0.8333, 0.5504], ["C", 0.1667, 1.0, 0.5504], ["C", 0.3333, 0.3333, 0.5504], ["C", 0.5, 0.6667, 0.5504], ["C", 0.5, 0.1667, 0.5504], ["C", 0.6667, 0.5, 0.5504], ["C", 0.8333, 0.8333, 0.5504], ["C", 0.6667, 1.0, 0.5504], ["C", 0.8333, 0.3333, 0.5504], ["C", 0.0, 0.6667, 0.5504], ["C", 0.0, 0.1667, 0.5504], ["Si", 0.1667, 0.5, 0.5074], ["Si", 0.3333, 0.8333, 0.5074], ["Si", 0.1667, 1.0, 0.5074], ["Si", 0.3333, 0.3333, 0.5074], ["Si", 0.5, 0.6667, 0.5074], ["Si", 0.5, 0.1667, 0.5074], ["Si", 0.6667, 0.5, 0.5074], ["Si", 0.8333, 0.8333, 0.5074], ["Si", 0.6667, 1.0, 0.5074], ["Si", 0.8333, 0.3333, 0.5074], ["Si", 0.0, 0.6667, 0.5074], ["Si", 0.0, 0.1667, 0.5074], ["C", 0.1667, 0.6667, 0.4931], ["C", 0.3333, 0.0, 0.4931], ["C", 0.1667, 0.1667, 0.4931], ["C", 0.3333, 0.5, 0.4931], ["C", 0.5, 0.8333, 0.4931], ["C", 0.5, 0.3333, 0.4931], ["C", 0.6667, 0.6667, 0.4931], ["C", 0.8333, 0.0, 0.4931], ["C", 0.6667, 0.1667, 0.4931], ["C", 0.8333, 0.5, 0.4931], ["C", 0.0, 0.8333, 0.4931], ["C", 0.0, 0.3333, 0.4931], ["Si", 0.1667, 0.6667, 0.4503], ["Si", 0.3333, 0.0, 0.4503], ["Si", 0.1667, 0.1667, 0.4503], ["Si", 0.3333, 0.5, 0.4503], ["Si", 0.5, 0.8333, 0.4503], ["Si", 0.5, 0.3333, 0.4503], ["Si", 0.6667, 0.6667, 0.4503], ["Si", 0.8333, 0.0, 0.4503], ["Si", 0.6667, 0.1667, 0.4503], ["Si", 0.8333, 0.5, 0.4503], ["Si", 0.0, 0.8333, 0.4503], ["Si", 0.0, 0.3333, 0.4503], ["C", 1.0, 0.5, 0.4361], ["C", 0.1667, 0.8333, 0.4361], ["C", 0.0, 0.0, 0.4361], ["C", 0.1667, 0.3333, 0.4361], ["C", 0.3333, 0.6667, 0.4361], ["C", 0.3333, 0.1667, 0.4361], ["C", 0.5, 0.5, 0.4361], ["C", 0.6667, 0.8333, 0.4361], ["C", 0.5, 1.0, 0.4361], ["C", 0.6667, 0.3333, 0.4361], ["C", 0.8333, 0.6667, 0.4361], ["C", 0.8333, 0.1667, 0.4361], ["Si", 1.0, 0.5, 0.3932], ["Si", 0.1667, 0.8333, 0.3932], ["Si", 0.0, 0.0, 0.3932], ["Si", 0.1667, 0.3333, 0.3932], ["Si", 0.3333, 0.6667, 0.3932], ["Si", 0.3333, 0.1667, 0.3932], ["Si", 0.5, 0.5, 0.3932], ["Si", 0.6667, 0.8333, 0.3932], ["Si", 0.5, 1.0, 0.3932], ["Si", 0.6667, 0.3333, 0.3932], ["Si", 0.8333, 0.6667, 0.3932], ["Si", 0.8333, 0.1667, 0.3932], ["C", 0.1667, 0.6667, 0.3789], ["C", 0.3333, 0.0, 0.3789], ["C", 0.1667, 0.1667, 0.3789], ["C", 0.3333, 0.5, 0.3789], ["C", 0.5, 0.8333, 0.3789], ["C", 0.5, 0.3333, 0.3789], ["C", 0.6667, 0.6667, 0.3789], ["C", 0.8333, 0.0, 0.3789], ["C", 0.6667, 0.1667, 0.3789], ["C", 0.8333, 0.5, 0.3789], ["C", 0.0, 0.8333, 0.3789], ["C", 0.0, 0.3333, 0.3789], ["H", 0.1667, 0.6667, 0.3546], ["H", 0.3333, 0.0, 0.3546], ["H", 0.1667, 0.1667, 0.3546], ["H", 0.3333, 0.5, 0.3546], ["H", 0.5, 0.8333, 0.3546], ["H", 0.5, 0.3333, 0.3546], ["H", 0.6667, 0.6667, 0.3546], ["H", 0.8333, 0.0, 0.3546], ["H", 0.6667, 0.1667, 0.3546], ["H", 0.8333, 0.5, 0.3546], ["H", 0.0, 0.8333, 0.3546], ["H", 0.0, 0.3333, 0.3546], ["Si", 0.006, 0.5053, 0.999], ["Si", 0.1699, 0.8397, 0.9999], ["Si", 0.0062, 0.0054, 0.9998], ["Si", 0.1681, 0.3368, 0.9998], ["Si", 0.3378, 0.6763, 0.0003], ["Si", 0.3408, 0.174, 0.0007], ["Si", 0.4973, 0.5038, 0.9991], ["Si", 0.67, 0.8379, 0.9992], ["Si", 0.5046, 0.0078, 0.9988], ["Si", 0.6708, 0.3396, 0.0018], ["Si", 0.8353, 0.6695, 0.9994], ["Si", 0.8371, 0.1694, 1.0], ["C", 0.1688, 0.673, 0.0142], ["C", 0.3369, 0.0048, 0.014], ["C", 0.1716, 0.1715, 0.0141], ["C", 0.3325, 0.504, 0.0141], ["C", 0.5059, 0.8417, 0.0141], ["C", 0.5031, 0.3395, 0.0147], ["C", 0.6678, 0.6695, 0.0135], ["C", 0.8381, 0.0033, 0.0138], ["C", 0.6712, 0.1711, 0.0141], ["C", 0.8387, 0.5053, 0.0141], ["C", 0.0018, 0.8371, 0.0137], ["C", 0.0019, 0.3365, 0.0139], ["Si", 0.1668, 0.6677, 0.0569], ["Si", 0.334, 0.0004, 0.057], ["Si", 0.1676, 0.1676, 0.0571], ["Si", 0.333, 0.5005, 0.0568], ["Si", 0.5012, 0.835, 0.0568], ["Si", 0.5002, 0.3345, 0.0573], ["Si", 0.6666, 0.6671, 0.0566], ["Si", 0.8341, 0.0003, 0.0569], ["Si", 0.6675, 0.167, 0.057], ["Si", 0.8346, 0.5012, 0.057], ["Si", 0.0001, 0.8338, 0.0569], ["Si", 0.0003, 0.334, 0.0569], ["C", 0.1667, 0.5, 0.0713], ["C", 0.3333, 0.8333, 0.0713], ["C", 0.1667, 1.0, 0.0713], ["C", 0.3333, 0.3333, 0.0713], ["C", 0.5, 0.6667, 0.0713], ["C", 0.5, 0.1667, 0.0713], ["C", 0.6667, 0.5, 0.0713], ["C", 0.8333, 0.8333, 0.0713], ["C", 0.6667, 1.0, 0.0713], ["C", 0.8333, 0.3333, 0.0713], ["C", 0.0, 0.6667, 0.0713], ["C", 0.0, 0.1667, 0.0713], ["Si", 0.1667, 0.5, 0.1142], ["Si", 0.3333, 0.8333, 0.1142], ["Si", 0.1667, 1.0, 0.1142], ["Si", 0.3333, 0.3333, 0.1142], ["Si", 0.5, 0.6667, 0.1142], ["Si", 0.5, 0.1667, 0.1142], ["Si", 0.6667, 0.5, 0.1142], ["Si", 0.8333, 0.8333, 0.1142], ["Si", 0.6667, 1.0, 0.1142], ["Si", 0.8333, 0.3333, 0.1142], ["Si", 0.0, 0.6667, 0.1142], ["Si", 0.0, 0.1667, 0.1142], ["C", 0.1667, 0.6667, 0.1285], ["C", 0.3333, 0.0, 0.1285], ["C", 0.1667, 0.1667, 0.1285], ["C", 0.3333, 0.5, 0.1285], ["C", 0.5, 0.8333, 0.1285], ["C", 0.5, 0.3333, 0.1285], ["C", 0.6667, 0.6667, 0.1285], ["C", 0.8333, 0.0, 0.1285], ["C", 0.6667, 0.1667, 0.1285], ["C", 0.8333, 0.5, 0.1285], ["C", 0.0, 0.8333, 0.1285], ["C", 0.0, 0.3333, 0.1285], ["Si", 0.1667, 0.6667, 0.1714], ["Si", 0.3333, 0.0, 0.1714], ["Si", 0.1667, 0.1667, 0.1714], ["Si", 0.3333, 0.5, 0.1714], ["Si", 0.5, 0.8333, 0.1714], ["Si", 0.5, 0.3333, 0.1714], ["Si", 0.6667, 0.6667, 0.1714], ["Si", 0.8333, 0.0, 0.1714], ["Si", 0.6667, 0.1667, 0.1714], ["Si", 0.8333, 0.5, 0.1714], ["Si", 0.0, 0.8333, 0.1714], ["Si", 0.0, 0.3333, 0.1714], ["C", 1.0, 0.5, 0.1855], ["C", 0.1667, 0.8333, 0.1855], ["C", 0.0, 0.0, 0.1855], ["C", 0.1667, 0.3333, 0.1855], ["C", 0.3333, 0.6667, 0.1855], ["C", 0.3333, 0.1667, 0.1855], ["C", 0.5, 0.5, 0.1855], ["C", 0.6667, 0.8333, 0.1855], ["C", 0.5, 1.0, 0.1855], ["C", 0.6667, 0.3333, 0.1855], ["C", 0.8333, 0.6667, 0.1855], ["C", 0.8333, 0.1667, 0.1855], ["Si", 1.0, 0.5, 0.2285], ["Si", 0.1667, 0.8333, 0.2285], ["Si", 0.0, 0.0, 0.2285], ["Si", 0.1667, 0.3333, 0.2285], ["Si", 0.3333, 0.6667, 0.2285], ["Si", 0.3333, 0.1667, 0.2285], ["Si", 0.5, 0.5, 0.2285], ["Si", 0.6667, 0.8333, 0.2285], ["Si", 0.5, 1.0, 0.2285], ["Si", 0.6667, 0.3333, 0.2285], ["Si", 0.8333, 0.6667, 0.2285], ["Si", 0.8333, 0.1667, 0.2285], ["C", 0.1667, 0.6667, 0.2428], ["C", 0.3333, 0.0, 0.2428], ["C", 0.1667, 0.1667, 0.2428], ["C", 0.3333, 0.5, 0.2428], ["C", 0.5, 0.8333, 0.2428], ["C", 0.5, 0.3333, 0.2428], ["C", 0.6667, 0.6667, 0.2428], ["C", 0.8333, 0.0, 0.2428], ["C", 0.6667, 0.1667, 0.2428], ["C", 0.8333, 0.5, 0.2428], ["C", 0.0, 0.8333, 0.2428], ["C", 0.0, 0.3333, 0.2428], ["H", 0.1667, 0.6667, 0.267], ["H", 0.3333, 0.0, 0.267], ["H", 0.1667, 0.1667, 0.267], ["H", 0.3333, 0.5, 0.267], ["H", 0.5, 0.8333, 0.267], ["H", 0.5, 0.3333, 0.267], ["H", 0.6667, 0.6667, 0.267], ["H", 0.8333, 0.0, 0.267], ["H", 0.6667, 0.1667, 0.267], ["H", 0.8333, 0.5, 0.267], ["H", 0.0, 0.8333, 0.267], ["H", 0.0, 0.3333, 0.267], ["Ta", 0.8358, 0.2075, 0.7394], ["O", 0.6508, 0.2991, 0.8534], ["O", 0.165, 0.8561, 0.9622], ["O", 0.8985, 0.5355, 0.8828], ["O", 0.4852, 0.5029, 0.9625], ["Ho", 0.8404, 0.4875, 0.6911], ["O", 0.0702, 0.6058, 0.7183], ["O", 0.7484, 0.6111, 0.8157], ["Ho", 0.2527, 0.5329, 0.9303], ["Ho", 0.8662, 0.8274, 0.6903], ["O", 0.3383, 0.6714, 0.6596], ["Ta", 0.3842, 0.1904, 0.7645], ["Ho", 0.5265, 0.8567, 0.686], ["O", 0.589, 0.6703, 0.8504], ["O", 0.6908, 0.8434, 0.6592], ["O", 0.6639, 0.3414, 0.9649], ["Ta", 0.201, 0.4031, 0.8504], ["O", 0.0746, 0.959, 0.7108], ["Ta", 0.1863, 0.7424, 0.7488], ["O", 0.0407, 0.4311, 0.844], ["Ho", 0.566, 0.8605, 0.758], ["Ta", 0.7009, 0.769, 0.8127], ["O", 0.8376, 0.6689, 0.962], ["O", 0.5729, 0.8445, 0.8094], ["Ho", 0.9951, 0.6497, 0.9292], ["Ho", 0.7567, 0.5448, 0.7664], ["O", 0.184, 0.6614, 0.9043], ["O", 0.5062, 0.1548, 0.7894], ["O", 0.6788, 0.3404, 0.6604], ["O", 0.0917, 0.1997, 0.8504], ["Ta", 0.5462, 0.2486, 0.9309], ["O", 0.8445, 0.6629, 0.659], ["O", 0.676, 0.8424, 0.9619], ["O", 0.342, 0.6907, 0.9643], ["Ho", 0.5687, 0.0913, 0.833], ["O", 0.0919, 0.8679, 0.9059], ["O", 0.282, 0.6585, 0.7678], ["Ho", 0.0794, 0.9111, 0.7956], ["Ho", 0.6574, 0.6566, 0.9333], ["O", 0.2719, 0.4055, 0.719], ["O", 0.3001, 0.6642, 0.8448], ["Ho", 0.9766, 0.9448, 0.8754], ["O", 0.3063, 0.1608, 0.6598], ["O", 0.5024, 0.7236, 0.9118], ["O", 0.2585, 0.9392, 0.7662], ["Ho", 0.1462, 0.1809, 0.6935], ["O", 0.9903, 0.0146, 0.6582], ["O", 0.8009, 0.7327, 0.8922], ["O", 0.769, 0.0697, 0.7739], ["O", 0.3695, 0.181, 0.722], ["O", 0.5007, 0.5041, 0.6609], ["O", 0.1277, 0.1267, 0.9112], ["O", 0.3314, 0.4932, 0.8831], ["O", 0.3514, 0.1741, 0.9628], ["Ho", 0.1712, 0.5057, 0.6889], ["O", 0.8875, 0.9311, 0.8204], ["O", 0.1538, 0.3262, 0.9621], ["O", 0.6707, 0.1953, 0.9129], ["O", 0.7828, 0.1441, 0.8406], ["O", 0.9711, 0.2441, 0.7089], ["Ho", 0.9365, 0.1646, 0.8095], ["Ho", 0.6163, 0.9636, 0.9273], ["O", 0.0043, 0.7006, 0.7715], ["O", 0.6979, 0.7422, 0.7709], ["O", 0.4821, 0.0041, 0.6594], ["Ho", 0.8458, 0.3054, 0.8766], ["O", 0.5262, 0.9225, 0.8725], ["O", 0.0976, 0.8646, 0.8414], ["O", 0.5131, 0.0281, 0.9619], ["Ho", 0.5082, 0.4995, 0.7091], ["Ho", 0.6961, 0.5198, 0.8645], ["O", 0.0293, 0.0237, 0.962], ["O", 0.9998, 0.49, 0.6582], ["O", 0.3002, 0.4325, 0.815], ["O", 0.2065, 0.1602, 0.7812], ["O", 0.0341, 0.3347, 0.9092], ["Ta", 0.9924, 0.1741, 0.9332], ["O", 0.0105, 0.3119, 0.7693], ["O", 0.8454, 0.1577, 0.9623], ["O", 0.3719, 0.0919, 0.9115], ["Ta", 0.4626, 0.7246, 0.8693], ["O", 0.7843, 0.3537, 0.7378], ["O", 0.676, 0.033, 0.7203], ["Ta", 0.1978, 0.0177, 0.9339], ["O", 0.3473, 0.8447, 0.7198], ["O", 0.1616, 0.3374, 0.6578], ["Ho", 0.2926, 0.9861, 0.6903], ["O", 0.5327, 0.71, 0.7201], ["O", 0.0186, 0.5125, 0.9621], ["Ho", 0.1108, 0.6759, 0.8601], ["O", 0.587, 0.4177, 0.9103], ["O", 0.1572, 0.8279, 0.6583], ["O", 0.4975, 0.4001, 0.762], ["O", 0.7522, 0.6027, 0.7187], ["Ho", 0.2439, 0.4283, 0.7679], ["O", 0.8444, 0.0371, 0.9072]]}, "structure_after_r2scan": {"lattice_angstrom": [[9.228, 5.328, 0.0], [-9.228, 5.328, 0.0], [0.0, 0.0, 44.085]], "sites_fractional": [["Si", 0.9981, 0.4976, 0.6216], ["Si", 0.162, 0.8288, 0.6221], ["Si", 0.9991, 0.0002, 0.6217], ["Si", 0.1659, 0.3307, 0.6214], ["Si", 0.3317, 0.6641, 0.622], ["Si", 0.3272, 0.1633, 0.6233], ["Si", 0.4981, 0.4974, 0.6245], ["Si", 0.6681, 0.8306, 0.6222], ["Si", 0.492, 0.997, 0.6228], ["Si", 0.6655, 0.3333, 0.6241], ["Si", 0.8341, 0.6634, 0.6221], ["Si", 0.8309, 0.1645, 0.6138], ["C", 0.1651, 0.6634, 0.6075], ["C", 0.3294, 0.9983, 0.6077], ["C", 0.1644, 0.1653, 0.6072], ["C", 0.3326, 0.4983, 0.608], ["C", 0.5001, 0.8327, 0.6087], ["C", 0.4976, 0.3305, 0.6093], ["C", 0.6659, 0.6637, 0.6085], ["C", 0.8314, 0.9978, 0.6069], ["C", 0.6625, 0.1643, 0.6086], ["C", 0.832, 0.497, 0.6077], ["C", 0.9972, 0.8324, 0.6075], ["C", 0.9988, 0.3315, 0.6069], ["Si", 0.1663, 0.6663, 0.5648], ["Si", 0.3323, 0.9996, 0.565], ["Si", 0.167, 0.1663, 0.5647], ["Si", 0.3338, 0.4996, 0.5651], ["Si", 0.4995, 0.8327, 0.5652], ["Si", 0.4995, 0.3332, 0.5658], ["Si", 0.666, 0.6654, 0.5653], ["Si", 0.833, 0.999, 0.5636], ["Si", 0.6651, 0.1663, 0.5642], ["Si", 0.8329, 0.5, 0.5649], ["Si", 0.9998, 0.8333, 0.5649], ["Si", 0.0005, 0.3337, 0.5636], ["C", 0.1667, 0.5, 0.5504], ["C", 0.3333, 0.8333, 0.5504], ["C", 0.1667, 1.0, 0.5504], ["C", 0.3333, 0.3333, 0.5504], ["C", 0.5, 0.6667, 0.5504], ["C", 0.5, 0.1667, 0.5504], ["C", 0.6667, 0.5, 0.5504], ["C", 0.8333, 0.8333, 0.5504], ["C", 0.6667, 1.0, 0.5504], ["C", 0.8333, 0.3333, 0.5504], ["C", 0.0, 0.6667, 0.5504], ["C", 0.0, 0.1667, 0.5504], ["Si", 0.1667, 0.5, 0.5074], ["Si", 0.3333, 0.8333, 0.5074], ["Si", 0.1667, 1.0, 0.5074], ["Si", 0.3333, 0.3333, 0.5074], ["Si", 0.5, 0.6667, 0.5074], ["Si", 0.5, 0.1667, 0.5074], ["Si", 0.6667, 0.5, 0.5074], ["Si", 0.8333, 0.8333, 0.5074], ["Si", 0.6667, 1.0, 0.5074], ["Si", 0.8333, 0.3333, 0.5074], ["Si", 0.0, 0.6667, 0.5074], ["Si", 0.0, 0.1667, 0.5074], ["C", 0.1667, 0.6667, 0.4931], ["C", 0.3333, 0.0, 0.4931], ["C", 0.1667, 0.1667, 0.4931], ["C", 0.3333, 0.5, 0.4931], ["C", 0.5, 0.8333, 0.4931], ["C", 0.5, 0.3333, 0.4931], ["C", 0.6667, 0.6667, 0.4931], ["C", 0.8333, 0.0, 0.4931], ["C", 0.6667, 0.1667, 0.4931], ["C", 0.8333, 0.5, 0.4931], ["C", 0.0, 0.8333, 0.4931], ["C", 0.0, 0.3333, 0.4931], ["Si", 0.1667, 0.6667, 0.4503], ["Si", 0.3333, 0.0, 0.4503], ["Si", 0.1667, 0.1667, 0.4503], ["Si", 0.3333, 0.5, 0.4503], ["Si", 0.5, 0.8333, 0.4503], ["Si", 0.5, 0.3333, 0.4503], ["Si", 0.6667, 0.6667, 0.4503], ["Si", 0.8333, 0.0, 0.4503], ["Si", 0.6667, 0.1667, 0.4503], ["Si", 0.8333, 0.5, 0.4503], ["Si", 0.0, 0.8333, 0.4503], ["Si", 0.0, 0.3333, 0.4503], ["C", 1.0, 0.5, 0.4361], ["C", 0.1667, 0.8333, 0.4361], ["C", 0.0, 0.0, 0.4361], ["C", 0.1667, 0.3333, 0.4361], ["C", 0.3333, 0.6667, 0.4361], ["C", 0.3333, 0.1667, 0.4361], ["C", 0.5, 0.5, 0.4361], ["C", 0.6667, 0.8333, 0.4361], ["C", 0.5, 1.0, 0.4361], ["C", 0.6667, 0.3333, 0.4361], ["C", 0.8333, 0.6667, 0.4361], ["C", 0.8333, 0.1667, 0.4361], ["Si", 1.0, 0.5, 0.3932], ["Si", 0.1667, 0.8333, 0.3932], ["Si", 0.0, 0.0, 0.3932], ["Si", 0.1667, 0.3333, 0.3932], ["Si", 0.3333, 0.6667, 0.3932], ["Si", 0.3333, 0.1667, 0.3932], ["Si", 0.5, 0.5, 0.3932], ["Si", 0.6667, 0.8333, 0.3932], ["Si", 0.5, 1.0, 0.3932], ["Si", 0.6667, 0.3333, 0.3932], ["Si", 0.8333, 0.6667, 0.3932], ["Si", 0.8333, 0.1667, 0.3932], ["C", 0.1667, 0.6667, 0.3789], ["C", 0.3333, 0.0, 0.3789], ["C", 0.1667, 0.1667, 0.3789], ["C", 0.3333, 0.5, 0.3789], ["C", 0.5, 0.8333, 0.3789], ["C", 0.5, 0.3333, 0.3789], ["C", 0.6667, 0.6667, 0.3789], ["C", 0.8333, 0.0, 0.3789], ["C", 0.6667, 0.1667, 0.3789], ["C", 0.8333, 0.5, 0.3789], ["C", 0.0, 0.8333, 0.3789], ["C", 0.0, 0.3333, 0.3789], ["H", 0.1667, 0.6667, 0.3546], ["H", 0.3333, 0.0, 0.3546], ["H", 0.1667, 0.1667, 0.3546], ["H", 0.3333, 0.5, 0.3546], ["H", 0.5, 0.8333, 0.3546], ["H", 0.5, 0.3333, 0.3546], ["H", 0.6667, 0.6667, 0.3546], ["H", 0.8333, 0.0, 0.3546], ["H", 0.6667, 0.1667, 0.3546], ["H", 0.8333, 0.5, 0.3546], ["H", 0.0, 0.8333, 0.3546], ["H", 0.0, 0.3333, 0.3546], ["Si", 0.0048, 0.5025, 0.9986], ["Si", 0.1672, 0.8356, 0.0001], ["Si", 0.0038, 0.002, 0.0001], ["Si", 0.1655, 0.3328, 0.9994], ["Si", 0.3362, 0.6725, 0.9997], ["Si", 0.3381, 0.1698, 0.0007], ["Si", 0.4955, 0.4993, 0.9993], ["Si", 0.6677, 0.834, 0.9992], ["Si", 0.5021, 0.0039, 0.999], ["Si", 0.6689, 0.3356, 0.0016], ["Si", 0.833, 0.666, 0.9992], ["Si", 0.8346, 0.166, 0.0001], ["C", 0.1679, 0.6699, 0.0139], ["C", 0.3346, 0.0013, 0.0139], ["C", 0.1699, 0.1687, 0.0139], ["C", 0.3307, 0.5007, 0.0138], ["C", 0.5037, 0.838, 0.0138], ["C", 0.5014, 0.3356, 0.0146], ["C", 0.6662, 0.6663, 0.0134], ["C", 0.8358, 1.0, 0.0138], ["C", 0.6691, 0.168, 0.0141], ["C", 0.837, 0.502, 0.0136], ["C", 0.9996, 0.8338, 0.0137], ["C", 0.0002, 0.3338, 0.0136], ["Si", 0.1667, 0.6672, 0.0568], ["Si", 0.3336, 0.9998, 0.0569], ["Si", 0.1674, 0.1673, 0.057], ["Si", 0.3325, 0.4998, 0.0567], ["Si", 0.5007, 0.8343, 0.0567], ["Si", 0.4999, 0.3338, 0.0572], ["Si", 0.6664, 0.6665, 0.0565], ["Si", 0.8336, 0.9996, 0.0569], ["Si", 0.6672, 0.1665, 0.057], ["Si", 0.8344, 0.5006, 0.0568], ["Si", 0.9995, 0.8331, 0.0569], ["Si", 0.0, 0.3337, 0.0567], ["C", 0.1667, 0.5, 0.0713], ["C", 0.3333, 0.8333, 0.0713], ["C", 0.1667, 1.0, 0.0713], ["C", 0.3333, 0.3333, 0.0713], ["C", 0.5, 0.6667, 0.0713], ["C", 0.5, 0.1667, 0.0713], ["C", 0.6667, 0.5, 0.0713], ["C", 0.8333, 0.8333, 0.0713], ["C", 0.6667, 1.0, 0.0713], ["C", 0.8333, 0.3333, 0.0713], ["C", 0.0, 0.6667, 0.0713], ["C", 0.0, 0.1667, 0.0713], ["Si", 0.1667, 0.5, 0.1142], ["Si", 0.3333, 0.8333, 0.1142], ["Si", 0.1667, 1.0, 0.1142], ["Si", 0.3333, 0.3333, 0.1142], ["Si", 0.5, 0.6667, 0.1142], ["Si", 0.5, 0.1667, 0.1142], ["Si", 0.6667, 0.5, 0.1142], ["Si", 0.8333, 0.8333, 0.1142], ["Si", 0.6667, 1.0, 0.1142], ["Si", 0.8333, 0.3333, 0.1142], ["Si", 0.0, 0.6667, 0.1142], ["Si", 0.0, 0.1667, 0.1142], ["C", 0.1667, 0.6667, 0.1285], ["C", 0.3333, 0.0, 0.1285], ["C", 0.1667, 0.1667, 0.1285], ["C", 0.3333, 0.5, 0.1285], ["C", 0.5, 0.8333, 0.1285], ["C", 0.5, 0.3333, 0.1285], ["C", 0.6667, 0.6667, 0.1285], ["C", 0.8333, 0.0, 0.1285], ["C", 0.6667, 0.1667, 0.1285], ["C", 0.8333, 0.5, 0.1285], ["C", 0.0, 0.8333, 0.1285], ["C", 0.0, 0.3333, 0.1285], ["Si", 0.1667, 0.6667, 0.1714], ["Si", 0.3333, 0.0, 0.1714], ["Si", 0.1667, 0.1667, 0.1714], ["Si", 0.3333, 0.5, 0.1714], ["Si", 0.5, 0.8333, 0.1714], ["Si", 0.5, 0.3333, 0.1714], ["Si", 0.6667, 0.6667, 0.1714], ["Si", 0.8333, 0.0, 0.1714], ["Si", 0.6667, 0.1667, 0.1714], ["Si", 0.8333, 0.5, 0.1714], ["Si", 0.0, 0.8333, 0.1714], ["Si", 0.0, 0.3333, 0.1714], ["C", 1.0, 0.5, 0.1855], ["C", 0.1667, 0.8333, 0.1855], ["C", 0.0, 0.0, 0.1855], ["C", 0.1667, 0.3333, 0.1855], ["C", 0.3333, 0.6667, 0.1855], ["C", 0.3333, 0.1667, 0.1855], ["C", 0.5, 0.5, 0.1855], ["C", 0.6667, 0.8333, 0.1855], ["C", 0.5, 1.0, 0.1855], ["C", 0.6667, 0.3333, 0.1855], ["C", 0.8333, 0.6667, 0.1855], ["C", 0.8333, 0.1667, 0.1855], ["Si", 1.0, 0.5, 0.2285], ["Si", 0.1667, 0.8333, 0.2285], ["Si", 0.0, 0.0, 0.2285], ["Si", 0.1667, 0.3333, 0.2285], ["Si", 0.3333, 0.6667, 0.2285], ["Si", 0.3333, 0.1667, 0.2285], ["Si", 0.5, 0.5, 0.2285], ["Si", 0.6667, 0.8333, 0.2285], ["Si", 0.5, 1.0, 0.2285], ["Si", 0.6667, 0.3333, 0.2285], ["Si", 0.8333, 0.6667, 0.2285], ["Si", 0.8333, 0.1667, 0.2285], ["C", 0.1667, 0.6667, 0.2428], ["C", 0.3333, 0.0, 0.2428], ["C", 0.1667, 0.1667, 0.2428], ["C", 0.3333, 0.5, 0.2428], ["C", 0.5, 0.8333, 0.2428], ["C", 0.5, 0.3333, 0.2428], ["C", 0.6667, 0.6667, 0.2428], ["C", 0.8333, 0.0, 0.2428], ["C", 0.6667, 0.1667, 0.2428], ["C", 0.8333, 0.5, 0.2428], ["C", 0.0, 0.8333, 0.2428], ["C", 0.0, 0.3333, 0.2428], ["H", 0.1667, 0.6667, 0.267], ["H", 0.3333, 0.0, 0.267], ["H", 0.1667, 0.1667, 0.267], ["H", 0.3333, 0.5, 0.267], ["H", 0.5, 0.8333, 0.267], ["H", 0.5, 0.3333, 0.267], ["H", 0.6667, 0.6667, 0.267], ["H", 0.8333, 0.0, 0.267], ["H", 0.6667, 0.1667, 0.267], ["H", 0.8333, 0.5, 0.267], ["H", 0.0, 0.8333, 0.267], ["H", 0.0, 0.3333, 0.267], ["Ta", 0.8269, 0.1841, 0.7394], ["O", 0.6364, 0.2835, 0.8553], ["O", 0.1591, 0.848, 0.9621], ["O", 0.8866, 0.5163, 0.8834], ["O", 0.4838, 0.4946, 0.9627], ["Ho", 0.8367, 0.477, 0.6914], ["O", 0.0588, 0.584, 0.7184], ["O", 0.7354, 0.5855, 0.8164], ["Ho", 0.2382, 0.5222, 0.9307], ["Ho", 0.8571, 0.8173, 0.69], ["O", 0.3353, 0.6652, 0.6594], ["Ta", 0.3757, 0.1723, 0.7648], ["Ho", 0.5197, 0.8451, 0.6865], ["O", 0.5787, 0.6516, 0.8513], ["O", 0.6867, 0.84, 0.6594], ["O", 0.6613, 0.3329, 0.9645], ["Ta", 0.1813, 0.383, 0.8514], ["O", 0.0681, 0.945, 0.7097], ["Ta", 0.1761, 0.7221, 0.7487], ["O", 0.0208, 0.4097, 0.8441], ["Ho", 0.5664, 0.8367, 0.7581], ["Ta", 0.6926, 0.7452, 0.8135], ["O", 0.8326, 0.6628, 0.9617], ["O", 0.5601, 0.8123, 0.8081], ["Ho", 0.9841, 0.64, 0.9288], ["Ho", 0.7465, 0.5306, 0.7664], ["O", 0.1723, 0.6486, 0.9037], ["O", 0.4936, 0.1356, 0.7908], ["O", 0.6765, 0.3341, 0.6605], ["O", 0.0702, 0.1778, 0.8511], ["Ta", 0.5383, 0.2333, 0.9315], ["O", 0.8423, 0.6574, 0.6594], ["O", 0.6703, 0.834, 0.9618], ["O", 0.3412, 0.6839, 0.9635], ["Ho", 0.548, 0.0789, 0.8356], ["O", 0.0837, 0.8561, 0.906], ["O", 0.2683, 0.6329, 0.7669], ["Ho", 0.0686, 0.892, 0.7954], ["Ho", 0.6506, 0.6475, 0.934], ["O", 0.2644, 0.392, 0.7188], ["O", 0.2817, 0.6363, 0.845], ["Ho", 0.9689, 0.9287, 0.8757], ["O", 0.3027, 0.1516, 0.6602], ["O", 0.4932, 0.7083, 0.9115], ["O", 0.2477, 0.9189, 0.7661], ["Ho", 0.1408, 0.1683, 0.6929], ["O", 0.9853, 0.0044, 0.6584], ["O", 0.7954, 0.7172, 0.8926], ["O", 0.7694, 0.0384, 0.7724], ["O", 0.3616, 0.1633, 0.7223], ["O", 0.4967, 0.4991, 0.6612], ["O", 0.1163, 0.1124, 0.9108], ["O", 0.3148, 0.4754, 0.8838], ["O", 0.3462, 0.166, 0.9625], ["Ho", 0.1742, 0.5023, 0.6885], ["O", 0.877, 0.9103, 0.8215], ["O", 0.1477, 0.3191, 0.9616], ["O", 0.6585, 0.1754, 0.9127], ["O", 0.7622, 0.1294, 0.8393], ["O", 0.9594, 0.2115, 0.7094], ["Ho", 0.9188, 0.1412, 0.8105], ["Ho", 0.6026, 0.9453, 0.9278], ["O", 0.9938, 0.6831, 0.7715], ["O", 0.6955, 0.7198, 0.7711], ["O", 0.4794, 0.9952, 0.6598], ["Ho", 0.8305, 0.2861, 0.877], ["O", 0.5083, 0.9009, 0.8713], ["O", 0.0878, 0.8442, 0.8407], ["O", 0.509, 0.0213, 0.9618], ["Ho", 0.5016, 0.4841, 0.709], ["Ho", 0.6865, 0.504, 0.8661], ["O", 0.0241, 0.0172, 0.9621], ["O", 0.9992, 0.4835, 0.6586], ["O", 0.2751, 0.4041, 0.8155], ["O", 0.1978, 0.1424, 0.7806], ["O", 0.0217, 0.3196, 0.9085], ["Ta", 0.9817, 0.1608, 0.9332], ["O", 0.9961, 0.2892, 0.7703], ["O", 0.8401, 0.1516, 0.9625], ["O", 0.3634, 0.079, 0.9114], ["Ta", 0.4475, 0.7031, 0.8693], ["O", 0.7777, 0.3325, 0.7367], ["O", 0.6594, 0.012, 0.7212], ["Ta", 0.1899, 0.0075, 0.934], ["O", 0.3308, 0.8202, 0.7183], ["O", 0.1569, 0.3301, 0.6583], ["Ho", 0.288, 0.9747, 0.6903], ["O", 0.5306, 0.6945, 0.719], ["O", 0.0194, 0.5106, 0.9615], ["Ho", 0.0952, 0.6533, 0.8597], ["O", 0.5794, 0.4034, 0.911], ["O", 0.155, 0.8203, 0.6582], ["O", 0.4909, 0.3822, 0.7618], ["O", 0.7434, 0.5864, 0.7185], ["Ho", 0.2263, 0.4031, 0.7681], ["O", 0.8311, 0.0211, 0.9079]]}, "definitions": "The barrier for holes is the channel's valence edge less the insulator's, and that for electrons is the insulator's conduction edge less the channel's. By our own rule, the glass's valence edge passes over one filled level for every 20 anions, which in oxides usually puts it 0.2 to 0.7 eV under the highest, and with nitrogen can put it further. Its conduction edge passes over up to as many empty levels that are spread over fewer than ten atoms.", "run_times": ["r²SCAN and HSE06 on the channel's crystal in our DFT code (8 atoms): 8 s on 16 vCPUs (Intel Xeon).", "melt, quench and vibrations of the glass with PET-MAD, 6 runs (95 atoms): 1,827 to 1,907 s each on 4 vCPUs (AMD EPYC).", "r²SCAN relaxation of the glass in our DFT code, 6 runs (95 atoms): 103 to 598 s each on 16 vCPUs (AMD EPYC).", "levels of the glass in our DFT code, once with HSE06 and twice with dielectric-dependent PBE0, 6 runs (95 atoms): 207 to 459 s each on 16 vCPUs (AMD EPYC, Intel Xeon).", "melt and quench of the insulator on the channel with PET-MAD, 10 runs (264 atoms): 748 to 2,140 s each on 16 vCPUs (AMD EPYC, Intel Xeon).", "r²SCAN relaxation of the stack in our DFT code, 10 runs (360 atoms): 237 to 390 s each on 16 vCPUs (AMD EPYC, Intel Xeon)."]}